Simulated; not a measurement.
{"material": "amorphous Si₇₈La₁₆B₆ oxynitride with 44% N", "family": "silicate glasses and oxynitrides", "design": {"base": "Si", "second": "B", "second_percent": 6, "third": "La", "third_percent": 16, "fourth": null, "fourth_percent": 0, "nitrogen": 44}, "nominal_atomic_percent": {"B": 2.35, "La": 6.28, "N": 26.74, "O": 34.03, "Si": 30.6}, "method": "One cell of this glass, which learned potentials quenched from the melt and DFT then relaxed. One cell's values scatter about the glass's. Springs kept the hot anions from pairing. So fast a quench leaves more disorder than a real glass has, and the composition may really crystallise or unmix. VASP then calculated the cells in r²SCAN+rVV10 at one k-point, without spin. A learned potential proposes how the ions follow a strain or a field, and directions in which it slides are pinned. That can leave one cell's modulus a fifth too high. The moduli are Voigt's averages, an upper bound. Neighbours are counted within 1.32 times the cation's usual distance to its three nearest anions, and their means are over the cations. The mean bond length averages each kind of bond's median. The formation energy is from the elements' crystals and molecules, with no correction. The electrons' responses are plain r²SCAN's. The spectrum is of independent electrons on a finer mesh, with the empty bands raised by HSE06's shift. Tauc's line is fitted where α is 30,000 to 200,000 per cm, and no gap is given where it ends well below the cells' lowest transitions. The index is at 633 nm, from ε∞ in a finite field, with that spectrum's dispersion.", "check_against_measurements": {"summary": "Against measurements on dense films and bulk glasses of oxides and oxynitrides, this method's mean error, and its root-mean-square error in a change, were: density 1% low and 5% (45 cases); Young's modulus 18% low and 21% (29 cases); index 1% high and 3% (34 cases); dielectric constant κ 3% low and 37% (76 cases); Tauc gap 13% low and 23% (31 cases, and 1 with no value). Over amorphous materials of all sorts, they were 1% high and 2% for 50 bond lengths, and 1% high and 13% for 53 coordination numbers. No formation energy or thermal conductivity was compared.", "properties": {"density": {"bar": "met", "least_change_taken_as_resolved": "12%"}, "Young's modulus": {"bar": "missed, with an error in a change of 21% (23% among films), against a bar of 11% and 64% for predicting no change", "least_change_taken_as_resolved": "26%"}, "refractive index": {"bar": "missed, with an error in a change of 4.1% among films, against a bar of 3.5% and 19% for predicting no change", "least_change_taken_as_resolved": "7%"}, "dielectric constant κ": {"bar": "missed, with an error in a change of 37% (45% among films), against a bar of 15% and 90% for predicting no change", "least_change_taken_as_resolved": "45%"}, "Tauc gap": {"bar": "missed, with an error in a change of 23%, against a bar of 9% and 39% for predicting no change", "least_change_taken_as_resolved": "26%"}, "mean bond length": {"bar": "missed, with an error in a change of 2.7% among films, against a bar of 2% and 22% for predicting no change", "least_change_taken_as_resolved": "4%"}, "mean coordination number": {"bar": "missed, with an error in a change of 13% (15% among films), against a bar of 10% and 69% for predicting no change", "least_change_taken_as_resolved": "17%"}}}, "atoms_in_the_cell": {"B": 2, "La": 6, "N": 26, "O": 33, "Si": 30}, "density_g_per_cm3": 3.579, "youngs_modulus_gpa": 157.739, "mean_coordination": 4.474, "mean_bond_length_angstrom": 1.897, "formation_energy_ev_per_atom": -2.177, "bulk_modulus_gpa": 112.824, "shear_modulus_gpa": 62.25, "failures": [], "structure_from_the_learned_potential": {"cubic_cell_side_angstrom": 10.621, "positions_angstrom": {"B": [[4.865, 2.193, 7.085], [10.091, 9.678, 8.734]], "La": [[6.439, 2.993, 0.138], [4.858, 8.37, 8.08], [1.343, 0.564, 7.239], [5.187, 7.675, 1.238], [10.239, 6.768, 4.633], [5.127, 9.75, 4.395]], "N": [[2.651, 2.799, 4.419], [4.222, 1.898, 10.312], [7.968, 0.987, 10.02], [3.042, 5.057, 6.28], [3.664, 4.522, 9.03], [5.514, 3.488, 7.044], [8.884, 4.487, 6.77], [4.609, 5.217, 0.837], [3.729, 0.507, 3.123], [8.983, 5.233, 3.052], [7.101, 9.51, 2.863], [2.979, 9.974, 8.905], [4.975, 3.086, 2.766], [3.469, 2.385, 7.612], [3.432, 5.42, 3.468], [3.487, 8.363, 3.008], [1.115, 6.701, 2.585], [7.747, 10.243, 5.578], [6.783, 1.284, 4.165], [7.847, 2.326, 6.648], [9.952, 9.908, 7.355], [10.047, 6.462, 0.421], [3.617, 7.334, 10.027], [0.466, 6.344, 6.939], [6.971, 8.966, 0.125], [3.512, 9.796, 0.717]], "O": [[10.184, 2.718, 3.538], [0.064, 0.079, 9.499], [0.13, 4.095, 1.464], [9.411, 0.274, 3.313], [1.943, 5.319, 0.332], [7.577, 6.97, 4.327], [0.188, 2.572, 6.21], [5.479, 10.491, 9.357], [0.965, 4.467, 4.631], [1.278, 10.113, 2.478], [0.05, 9.023, 4.618], [1.216, 8.452, 0.117], [2.071, 7.065, 4.971], [2.234, 2.479, 1.813], [10.325, 4.7, 9.06], [5.71, 8.019, 5.918], [1.709, 2.763, 9.872], [2.949, 7.646, 7.298], [9.886, 2.195, 8.451], [6.6, 5.673, 6.51], [5.435, 1.03, 6.534], [6.07, 5.528, 2.865], [8.068, 4.495, 10.607], [7.582, 7.161, 1.754], [9.662, 8.581, 9.396], [7.343, 9.588, 8.096], [6.888, 3.879, 4.71], [0.939, 0.909, 4.682], [7.797, 2.971, 2.334], [9.489, 8.957, 1.377], [8.651, 6.336, 8.671], [8.327, 7.778, 6.484], [10.31, 1.923, 0.548]], "Si": [[9.4, 2.875, 7.039], [7.134, 4.052, 6.367], [9.6, 1.318, 9.812], [9.342, 3.716, 2.603], [8.447, 9.362, 6.878], [2.619, 4.492, 4.69], [2.665, 8.787, 10.158], [3.417, 5.639, 10.327], [9.836, 5.592, 7.727], [7.585, 6.077, 2.966], [0.706, 5.769, 1.301], [7.874, 8.793, 1.529], [7.015, 1.139, 5.893], [3.927, 4.155, 7.374], [9.162, 5.468, 9.964], [3.262, 2.842, 9.334], [7.934, 10.582, 3.841], [6.576, 2.834, 3.52], [7.097, 10.21, 9.64], [0.822, 2.679, 4.629], [2.082, 6.535, 6.558], [2.892, 9.883, 2.334], [4.658, 4.791, 2.457], [1.056, 2.795, 0.747], [0.272, 10.331, 3.76], [3.401, 2.137, 3.012], [2.555, 6.97, 3.394], [7.0, 7.06, 5.835], [4.014, 0.249, 10.035], [10.264, 8.124, 0.212]]}}, "structure_relaxed_by_dft": {"cubic_cell_side_angstrom": 10.632, "positions_angstrom": {"B": [[4.877, 2.19, 7.092], [10.099, 9.662, 8.75]], "La": [[6.431, 2.989, 0.146], [4.875, 8.385, 8.093], [1.295, 0.664, 7.34], [5.199, 7.684, 1.252], [10.249, 6.753, 4.644], [5.153, 9.768, 4.388]], "N": [[2.656, 2.792, 4.416], [4.226, 1.897, 10.331], [7.941, 1.018, 10.023], [3.042, 5.054, 6.29], [3.651, 4.52, 9.046], [5.519, 3.493, 7.054], [8.886, 4.508, 6.768], [4.614, 5.227, 0.832], [3.751, 0.506, 3.113], [8.996, 5.241, 3.048], [7.124, 9.533, 2.858], [2.965, 9.996, 8.919], [4.982, 3.092, 2.767], [3.48, 2.383, 7.629], [3.447, 5.428, 3.477], [3.494, 8.376, 3.018], [1.125, 6.705, 2.595], [7.785, 10.26, 5.577], [6.798, 1.292, 4.17], [7.847, 2.342, 6.65], [9.989, 9.897, 7.37], [10.067, 6.455, 0.429], [3.622, 7.337, 10.038], [0.465, 6.36, 6.956], [6.984, 8.977, 0.113], [3.524, 9.794, 0.714]], "O": [[10.203, 2.724, 3.544], [0.013, 0.075, 9.536], [0.135, 4.096, 1.471], [9.428, 0.312, 3.292], [1.947, 5.297, 0.343], [7.582, 6.965, 4.337], [0.181, 2.599, 6.212], [5.474, 10.496, 9.357], [0.977, 4.469, 4.639], [1.29, 10.135, 2.485], [10.612, 9.016, 4.564], [1.225, 8.451, 0.125], [2.058, 7.064, 4.984], [2.228, 2.466, 1.813], [10.339, 4.697, 9.064], [5.736, 8.053, 5.933], [1.704, 2.73, 9.874], [2.983, 7.633, 7.305], [9.896, 2.178, 8.438], [6.596, 5.688, 6.53], [5.447, 1.018, 6.539], [6.081, 5.547, 2.846], [8.083, 4.479, 10.613], [7.597, 7.182, 1.758], [9.687, 8.559, 9.407], [7.369, 9.622, 8.092], [6.887, 3.899, 4.708], [0.932, 0.901, 4.709], [7.81, 2.98, 2.345], [9.505, 8.969, 1.372], [8.65, 6.327, 8.694], [8.346, 7.775, 6.5], [10.295, 1.954, 0.539]], "Si": [[9.399, 2.896, 7.035], [7.128, 4.063, 6.37], [9.579, 1.33, 9.826], [9.357, 3.719, 2.609], [8.484, 9.37, 6.875], [2.635, 4.49, 4.695], [2.669, 8.788, 10.163], [3.419, 5.647, 10.34], [9.841, 5.602, 7.734], [7.599, 6.088, 2.961], [0.716, 5.77, 1.314], [7.887, 8.817, 1.521], [7.028, 1.134, 5.901], [3.929, 4.155, 7.39], [9.183, 5.465, 9.985], [3.265, 2.837, 9.349], [7.959, 10.608, 3.834], [6.578, 2.843, 3.525], [7.096, 10.228, 9.641], [0.829, 2.68, 4.632], [2.084, 6.535, 6.572], [2.905, 9.889, 2.335], [4.665, 4.801, 2.452], [1.051, 2.796, 0.746], [0.264, 10.348, 3.754], [3.411, 2.136, 3.007], [2.562, 6.978, 3.409], [7.014, 7.07, 5.846], [4.011, 0.248, 10.045], [10.284, 8.119, 0.22]]}}, "run_times": ["melt and quench on the learned potential PET-MAD-S 1.6, 6 runs (97 to 102 atoms): 4,440 to 7,670 s each on 4 vCPUs (AMD EPYC, Intel Xeon).", "r²SCAN+rVV10 relaxation in VASP, 6 runs (97 to 102 atoms): 271 to 3,839 s each on 16 vCPUs (AMD EPYC, Intel Xeon).", "r²SCAN response to a field in VASP, 3 runs (97 to 102 atoms): 876 to 1,918 s each on 16 vCPUs (AMD EPYC, Intel Xeon).", "r²SCAN+rVV10 force constants in VASP, 3 runs (97 to 102 atoms): 470 to 972 s each on 16 vCPUs (Intel Xeon).", "r²SCAN+rVV10 elastic constants in VASP, 6 runs (97 to 102 atoms): 795 to 2,296 s each on 16 vCPUs (AMD EPYC, Intel Xeon).", "HSE06 levels in VASP, 4 runs (97 to 102 atoms): 176 to 962 s each on 16 vCPUs (AMD EPYC, Intel Xeon).", "r²SCAN optical spectrum in VASP, 4 runs (97 to 102 atoms): 510 to 892 s each on 16 vCPUs (AMD EPYC, Intel Xeon).", "r²SCAN response to a field in VASP, with no result: 133 s on 16 vCPUs (AMD EPYC)."]}